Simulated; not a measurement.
{"film": "amorphous In–Ga–Zn oxide (In:Ga:Zn = 3:1:1)", "defect": "one added F", "series": "Added F atoms in amorphous In–Ga–Zn oxide (In:Ga:Zn = 3:1:1), from site to site", "method": "Plane-wave PAW DFT in our DFT code, at the one k-point (¼, ¼, ¼) and at the film's own fixed lattice. r²SCAN found the structures, with the middle of a smooth cutoff at 330 eV in the searches and then at 540 eV. HSE06, DD-PBE0 and HISS are single points at those structures, at 510 eV. DD-PBE0 has 1/ε∞ = 0.26 of exact exchange, by the film's calculated ε∞, and HISS is a double range-separated hybrid. An even number of electrons was relaxed without spin, and then tested for a lower magnetic state in r²SCAN, but not in the hybrids. \"HSE06, relaxed\" is no single point, but has each structure converged again in HSE06. At each charge DFT relaxed starting structures about the site. Where a first round of those gave a form of the wanted sort, with an even number of electrons, a learned potential proposed more. The lowest form of that sort was taken, which needn't be the lowest in the cell. Where hops were searched, it then settled, step by step, into any lower minimum that it reaches with its charge kept, either over less than 0.2 eV or, if that minimum is no hop away, by a way no higher than its lowest hop. The film wasn't annealed about it. Only the ion F⁻ was searched, between the film's atoms or in the place of an O that it pushes out. The first starts lay within about 3.5 Å of the chosen O, and were followed wherever they relaxed to. A formation energy has the Fermi level at the same method's conduction edge, counts F from ½F₂ at rest, and has Kumagai and Oba's correction for a charge's images. The edges are from a 2×2×2 mesh through Γ. Electrons that spread over more than a quarter of the atoms are the band's, and give no value. Atoms' charges and spins, lengths and harmonic wavenumbers are r²SCAN's, the last with all but the defect's own atoms held. A free energy adds the ideal gases, those atoms' modes and an O₂'s spin states, less the chosen O's three modes for each O of the film that those atoms include or replace, and no other change in the film's vibrations or edges. To see whether the glass itself had relaxed, each of r²SCAN's forms was undone and relaxed, which can miss a gain. A form one hop away wasn't, and may include one. It's the end of a hop that was recorded, and others may end lower. In, Ga and Zn count as bonded to O, F or N within 2.65, 2.35 and 2.5 Å, and to Cl within 0.35 more. Two anions are bonded within 2.1 Å, or 2.3 with Cl. A metal's count of O leaves out an added O₂. Its bond to O is broken or made if it passes that length by 0.15 Å on both sides. Coordinates are in Å from the middle of the defect's anions, or from the O that has most of a lone hole, as are a form's distances to the chosen site and to other forms. The film's change leaves out any atom that is added or taken out, with its bonds.", "film's_making": "The film is modelled by 8 cubic, periodic and stoichiometric cells of 168 atoms, with no surface and no hydrogen of their own. A learned potential cooled each from a melt, at 10 K/ps from 1,900 to 700 K, at no pressure. r²SCAN relaxed the cells to zero pressure, though a cube keeps a shear stress of about 1 GPa, and aged them: it put a vacancy (neutral, and +2) or a proton at each O, or a hydride beside each metal atom, relaxed, undid that and relaxed again, and kept any form that was over 0.04 eV lower with no O–O or metal–metal bond. A wider search can still find lower ones. A sputtered or ALD film isn't made so, and its structure may differ.", "known_errors": "At 30 sites of ten such defects in three compositions, r²SCAN's search was repeated with up to twice the starts and other random shakes. Of their 55 forms, 51 kept their energy within 0.05 eV. The other four differed by 0.3 to 0.5 eV (20 to 35% of r²SCAN's mean gap), two each way, so a search can miss a lower form. In cells four times as large, relaxed again in r²SCAN at the lower cutoff and with no new search, 55 formation energies moved by 0.13 eV, and 39 levels by 0.12 (root mean squares; both about 9% of that gap). Those of charged added O, of two holes and of two trapped electrons moved by up to 0.5. At the same structures, 16 r²SCAN levels differed in VASP by 0.04 eV, and 47 formation energies by 0.08 (root mean squares; 3 and 6% of that gap).", "lab_check": "No energy or level of this defect in an amorphous film was compared with a measurement, so those and their trends with composition are unchecked. In crystals, the enthalpies of making ZnF₂ and GaF₃ from their metals' oxides and F₂, with O₂ given off, were compared with measured ones, at 298 K and with r²SCAN's harmonic modes. HSE06's were 2.5% off (0.05 eV for each F; a root mean square), within our bar of 0.2 eV, r²SCAN's and DD-PBE0's 3%, and HISS's 6%. HSE06's gap of amorphous InGaZnO₄ is 21% under measured ones, and DD-PBE0's and HISS's are 8 to 9% over.", "cell": {"atoms": "In42 Ga14 Zn14 O98", "side_Å": 12.97, "film's_density_g/cm³": 6.27}, "site": "cell 8, site 108, an O that was chosen at random, apart from its cell's others", "cell's_gap_eV": {"r²SCAN": 0.95, "HSE06": 2.0, "DD-PBE0": 2.79, "HISS": 2.9, "HSE06, relaxed": 2.06}, "calculated_static_permittivity_in_the_correction": 13.9, "charges": [{"charge": "−1", "starting_structures": "45", "it_is": "a fluoride ion", "its_anions": [{"atom": "F", "its_metals_(and_how_many_O_each_has)": "In at 2.24 Å (4 O), In at 2.35 Å (5 O), In at 2.47 Å (6 O)", "Bader_charge_e": -0.81}], "from_the_chosen_site_Å": 6.87, "film's_change": {"furthest_move": "Zn by 1.10 Å", "move_over_0.5_Å": "1 Zn, 3 O and 1 In", "bonds_broken": "1 In–O and 1 Zn–O", "bonds_made": "2 In–O and 2 Zn–O"}, "atoms_within_3.5_Å_xyz": "F 0.00 0.00 0.00; In -0.70 2.03 -0.62; In 1.59 -0.41 -1.67; In 1.00 -1.93 1.17; O 0.59 1.44 -2.08; O 0.48 -2.34 -1.11; O 0.35 -0.34 2.67; O 2.59 -1.12 0.06; O -2.61 1.40 -0.45; O 0.30 2.82 1.03; O -2.94 -1.23 0.73; In 0.56 1.67 2.76; O -2.13 0.97 2.45; In -1.16 -2.07 -2.46; Ga -3.22 0.57 1.03; O -0.92 -2.76 1.85", "its_own_atoms'_wavenumbers_cm⁻¹": [315, 261, 166], "formation_energy_eV": {"r²SCAN": -3.1, "HSE06": -3.02, "DD-PBE0": -3.39, "HISS": -3.71, "HSE06, relaxed": -3.05}, "of_which_the_images'_correction_in_r²SCAN_eV": 0.06, "to_add_for_a_free_energy_eV": {"against": "1 bar of F₂", "100 °C": 0.31}}], "notes": ["At charge −1, this is the form into which it settled while its hops were searched, 0.05 eV under the first search's lowest in r²SCAN."], "note_on_the_runs": "A run of rough relaxations has up to four, with the time of all and the steps of the longest.", "run_times": ["rough r²SCAN relaxations of a search, in our DFT code, 14 runs (168 to 169 atoms): 152 to 2,160 s each on 4 vCPUs (AMD EPYC, Intel Xeon).", "relaxations with a learned potential, and not DFT (169 atoms): 6 s on one shared H100.", "r²SCAN relaxation and single point, in our DFT code, 4 runs (168 to 169 atoms): 181 to 304 s each on 8 vCPUs (AMD EPYC, Intel Xeon).", "single points in HSE06, DD-PBE0, HISS, with the search for lower states, in our DFT code (169 atoms): 44 s on one H100.", "HSE06 relaxation and single point, in our DFT code (169 atoms): 33 s on one H100.", "r²SCAN force constants by finite differences, in our DFT code, 3 runs (168 to 169 atoms): 269 to 410 s each on 8 vCPUs (AMD EPYC, Intel Xeon).", "the molecule F₂ in each method, with its modes, in our DFT code (2 atoms): 148 s on 8 vCPUs (AMD EPYC).", "single points in HSE06, DD-PBE0, HISS, with the search for lower states, in our DFT code (169 atoms): 2,066 s on 16 vCPUs (Intel Xeon).", "HSE06 relaxation and single point, in our DFT code (169 atoms): 929 s on 16 vCPUs (Intel Xeon).", "rough r²SCAN relaxations of a search, in our DFT code (168 atoms): 62 s on 8 vCPUs (AMD EPYC).", "single points in HSE06, DD-PBE0, HISS, with the search for lower states, in our DFT code (168 atoms): 39 s on one H200.", "HSE06 relaxation and single point, in our DFT code (168 atoms): 23 s on one H200.", "single points in r²SCAN, HSE06, DD-PBE0, HISS, with the search for lower states, in our DFT code (168 atoms): 119 s on one H200.", "single points in HSE06, with the search for lower states, in our DFT code (168 atoms): 42 s on one H200."]}